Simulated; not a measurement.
{"formula": "RaAgF4", "space_group": "I4/mcm", "property": "refractive index and optical absorption", "method": {"name": "r²SCAN by independent particles, moved to HSE06's gap, without excitons, local fields, phonons or spin–orbit coupling", "program": "dft", "known_error": "We have no test on magnets, and in our tests on 54 other crystals with direct gaps over 1.2 eV, it missed the refractive index measured below the gap by 3% on average."}, "notes": ["Spin–orbit coupling, which is left out, narrows the band gap by an estimated 0.06 eV, and may move the onsets by as much.", "The onsets share the error of HSE06's gap. We have no test on such magnets, and in our tests on 44 magnetic insulators of 3d metals HSE06 missed the measured gap by 0.7 eV on average.", "The remaining notes are on the crystal's structure and ground state.", "Nearly all the compounds of Ra from which the hull is built are copies of like elements' compounds, so a missing competing phase is likelier than usual.", "r²SCAN can choose the wrong magnetic order, or give one to a crystal that really has none."], "caution": "Some of these results are doubtful; see the notes after them.", "values": {"refractive_index_at_long_wavelengths": 1.6, "electronic_permittivity": 2.55, "refractive_index_at_589_nm": 1.63, "refractive_index_at_589_nm_by_polarisation": {"across c": 1.6, "along c": 1.68}, "birefringence_at_long_wavelengths": 0.058, "birefringence_at_589_nm": 0.075, "abbe_number": 21, "onset_of_direct_absorption_at_1_per_μm_eV": 3.14, "onset_above_band_gap_eV": 0.12, "onset_of_direct_absorption_at_10_per_μm_eV": 3.14, "direct_absorption_at_589_nm_per_μm": 0, "efficiency_of_an_ideal_solar_cell_0.5_μm_thick_by_direct_absorption_percent": 0.6}, "structure": {"cell": {"a": 6.242, "c": 11.637}, "sites": [["Ag", "4d", 0, 0.5, 0], ["Ra", "4a", 0, 0, 0.25], ["F", "16l", 0.1713, 0.6713, 0.1234]], "relaxed_in": "r²SCAN", "starting_structure": "a guess, made by putting other elements into another crystal's structure, with its cell estimated from like compounds, by learned potentials and a fit to DFT's volumes"}, "ground_state": {"method": "r²SCAN", "program": "dft", "energy_above_hull_meV_per_atom": 8, "magnetic_order": "antiferromagnetic"}, "notes_on_the_results": {"notes": ["Every transition is moved up by 1.73 eV, which makes the least direct gap 3.14 eV, as in HSE06. The band gap in HSE06 is 3.02 eV, and without phonons nothing is absorbed between the two.", "The transition across r²SCAN's least direct gap is weak: its Kane energy 2|p|²/m is 0.01 eV, as a mean over polarisations (0.00 across c and 0.04 along c). Several states lie at each end, and the Kane energy is summed over those at one end. The first transition at that point whose mean Kane energy is 1 eV or more lies 3.01 eV higher. But absorption is strong just above that gap, so the transition across the least direct gap doesn't describe the edge.", "Up to 10 eV, the mean ε₂, smoothed by 0.1 eV, has peaks of 0.30 at 4.7 eV and 3.4 at 6.1 eV.", "Sunlight (AM1.5G) offers 1.7 mA/cm² above the band gap of 3.02 eV, of which a film 500 nm thick on a mirror, with no reflection at its front, absorbs 0.2 by direct transitions. With only the radiative loss of a perfect absorber with that gap, a film's efficiency would be 0.6%. That is as uncertain as the absorption near the edge.", "The shift exceeds the gap that it corrects, so the strength of the absorption near the edge is uncertain. Where that absorption is strong, the index is uncertain too, even at long wavelengths. In a magnet one shift for all transitions is crude, and those within an ion's own shell, which colour many such crystals, are missing.", "The remaining notes are on the crystal's structure and ground state.", "Without a U, the gap in r²SCAN of a compound with moments on an open d shell can be several times too narrow."]}, "run_times": {"this_property": ["HSE06 single point with band energies (24 atoms, 8 k-points, bands at 3 k-points, spin-polarised): 22 s on 32 vCPUs (AMD EPYC).", "r²SCAN single point with independent-particle optics, 2 runs (24 atoms, 100 k-points, spin-polarised): 21 s (1 k-point for the optics, 53 empty bands) and 6.4 min (109 empty bands, k·p interpolation between the k-points) on 16 vCPUs (AMD EPYC).", "Together these used 2.0 vCPU-hours."]}}